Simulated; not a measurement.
{"formula": "ZnRe2O8", "space_group": "P-3m1", "property": "one free layer's structure and bands, and the energy to peel it off the crystal", "method": {"name": "r²SCAN+rVV10, with HSE06 for the gap that is marked so", "program": "dft", "known_error": "In our tests its exfoliation energies lay within the wide scatter of measurements for three crystals and 35% under the one measurement for a fourth, the gaps of 11 monolayers were on average a fifth narrower than tunnelling spectra give on a substrate (which itself narrows them), and the ionisation energies of three dichalcogenides were within 0.15 eV of the usual values on a substrate, so that with the narrow gaps their affinities came out 0.4 to 0.6 eV too large, while wide-gap BN's ionisation energy was 1.5 eV too small. Those tests were all without HSE06."}, "notes": ["The layer's other figures leave out spin–orbit coupling.", "The shortest contact between the crystal's layers is O–O.", "The layer was relaxed with about 14 Å of vacuum between its images, keeping its symmetry, and wasn't tested for distortions or unstable vibrations. Its cell is converged to about 0.3% by its stress, with any steps made between relaxations in fixed cells.", "The space group and the ground state are the bulk crystal's, as are the sizes of the errors in the later notes, though their warnings about the method hold for the layer too.", "The remaining notes are on the crystal's structure and ground state.", "The gap in r²SCAN+rVV10 is typically 20 to 30% too narrow, by our tests."], "caution": "Some of these results are doubtful; see the notes after them.", "values": {"exfoliation_energy_meV_per_Å2": 27.6, "exfoliation_energy_meV_per_atom": 71, "layer_band_gap_eV": 4.72, "layer_gap_is_direct": null, "layer_least_direct_gap_eV": 4.75, "layer_least_direct_gap_at": "a point 0.8 of the way from Γ to M", "layer_band_gap_hse06_eV": 5.85, "layer_band_gap_with_spin_orbit_eV": 4.67, "layer_ionisation_energy_eV": 9.16, "layer_electron_affinity_eV": 4.44, "layer_magnetic_order": "none", "layer_thickness_between_outermost_nuclei_Å": 6.89, "layer_strain_when_freed_percent": 0.3, "layer_spacing_in_the_crystal_Å": 6.0, "shortest_contact_between_layers_Å": 3.17}, "structure": {"free_layer": {"layer_group_in_its_standard_setting": "p-3m1", "cell": {"a": 5.733, "b": 5.733, "gamma": 120.0}, "columns": ["element", "x", "y", "height_Å"], "atoms": [["Zn", 0.0, 0.0, 0.0], ["Re", 0.3333, 0.6667, -1.754], ["Re", 0.6667, 0.3333, 1.754], ["O", 0.3333, 0.6667, -3.446], ["O", 0.1681, 0.3362, -1.185], ["O", 0.1681, 0.8319, -1.185], ["O", 0.6638, 0.8319, -1.185], ["O", 0.3362, 0.1681, 1.185], ["O", 0.8319, 0.1681, 1.185], ["O", 0.8319, 0.6638, 1.185], ["O", 0.6667, 0.3333, 3.446]], "relaxed_in": "r²SCAN+rVV10"}, "bulk_crystal": {"cell": {"a": 5.714, "c": 6.002}, "sites": [["Zn", "1a", 0, 0, 0], ["Re", "2d", "1/3", "2/3", 0.2905], ["O", "2d", "1/3", "2/3", 0.5757], ["O", "6i", 0.1682, 0.8318, 0.1962]], "relaxed_in": "r²SCAN+rVV10", "starting_structure": "a calculated one from the Materials Project"}}, "ground_state": {"method": "r²SCAN+rVV10", "program": "dft", "energy_above_hull_meV_per_atom": 0, "magnetic_order": "none"}, "notes_on_the_results": {"notes": ["The layer's gap comes out indirect, with its valence top at Γ and its conduction bottom at a point 0.9 of the way from Γ to M, but by under 0.1 eV, too little for the method to settle.", "In HSE06, by the DFT code, at the same positions and without spin–orbit coupling, the layer's gap is 5.85 eV, direct or nearly so. The crystal's gap in HSE06 is 5.58 eV.", "In the DFT code's r²SCAN+rVV10, the layer's gap is 4.67 eV with spin–orbit coupling and 4.72 eV without.", "The remaining notes are on the crystal's structure and ground state.", "The crystal's relaxation began in space group P-3 with 11 atoms in the primitive cell, and ended within 0.03 Å of the higher symmetry of space group P-3m1."]}, "run_times": {"this_property": ["r²SCAN+rVV10 single point, 5 runs (11 atoms): from 6 s to 8 s (both of those: 16 k-points, cell with vacuum) on 4 vCPUs, summing to 35 s.", "r²SCAN+rVV10 relaxation in a fixed cell, 3 runs (11 atoms, 16 k-points, cell with vacuum): from 11 s (6 steps) to 12 s (5 steps) on 4 vCPUs (Intel Xeon 6975P-C), summing to 34 s.", "r²SCAN+rVV10 single point with band energies, 4 runs (11 atoms, 16 k-points, cell with vacuum): from 4 s (bands at 26 k-points) to 9 s (bands at 35 k-points) on 16 vCPUs (AMD EPYC), summing to 29 s.", "HSE06 single point with band energies, 2 runs (11 atoms): 14 s (36 k-points, bands at 2 k-points) and 16 s (16 k-points, bands at 3 k-points, cell with vacuum) on 16 vCPUs (AMD EPYC).", "r²SCAN+rVV10+SOC single point with band energies (11 atoms, 16 k-points, bands at 13 k-points, cell with vacuum): 10 s on 16 vCPUs (AMD EPYC).", "Together these used 23 vCPU-minutes."]}}